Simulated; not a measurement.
{"formula": "OsCl2F2", "space_group": "Cmmm", "property": "band gap", "method": {"name": "HSE06, without phonons or spin–orbit coupling", "program": "dft", "known_error": "In our one test on a magnet of a 4d or 5d metal HSE06's gap was about 2 eV wider than the measured one, and in 44 magnetic insulators of 3d metals it missed by 0.7 eV on average."}, "notes": ["Whether the gap is direct is judged in the zone of the magnetic cell, which is twice as large as the crystal's primitive cell and folds its bands.", "Excitations within a partly filled d shell can absorb light far below this gap.", "Spin–orbit coupling, which is left out, may change this gap.", "The remaining notes are on the crystal's structure and ground state.", "The magnetic orders were compared without spin–orbit coupling, which is strong on Os, and can change which is lowest.", "r²SCAN+rVV10 can choose the wrong magnetic order, or give one to a crystal that really has none."], "caution": "The crystal's structure or ground state is in some doubt; see the notes after the results.", "structure": {"cell": {"a": 7.301, "b": 6.735, "c": 3.548}, "sites": [["Os", "2a", 0, 0, 0], ["Cl", "4j", 0, 0.2304, 0.5], ["F", "4g", 0.2583, 0, 0]], "relaxed_in": "r²SCAN+rVV10", "starting_structure": "a calculated one, made by putting other elements into a structure from the Materials Project or the Crystallography Open Database and relaxing it with the learned potential PET-OMat"}, "values": {"band_gap_eV": 2.65, "gap_type": "indirect", "least_direct_gap_eV": 2.79, "band_gap_with_spin_orbit_eV": null}, "ground_state": {"method": "r²SCAN+rVV10", "program": "dft", "energy_above_hull_meV_per_atom": 0, "band_gap_eV": 1.43, "band_gap_with_spin_orbit_eV": 1.36, "magnetic_order": "antiferromagnetic"}, "notes_on_the_results": {"notes": ["HSE06 with spin–orbit coupling isn't set up here for magnets. The change that the coupling makes in r²SCAN+rVV10 would leave a gap of 2.59 eV, but what it does to this partly filled shell there needn't hold in HSE06.", "The remaining notes are on the crystal's structure and ground state.", "The crystal's relaxation moved far from the starting structure.", "By the formula's charges, its Os has four 5d electrons, and in an octahedron spin–orbit coupling usually leaves such an ion with no moment (J = 0). So the real crystal may well have no moments on Os, and no order of them. In our tests K₂OsBr₆ and Ba₂YIrO₆ kept their moments even with the coupling, though both are really non-magnetic (Warzanowski et al., doi:10.1103/PhysRevB.108.125120, 2023; and Hammerath et al., arXiv:1707.06027, 2017)."]}, "run_times": {"this_property": ["HSE06 single point with band energies (10 atoms, 45 k-points, bands at 6 k-points, spin-polarised): 16 s on 16 vCPUs (AMD EPYC)."]}}